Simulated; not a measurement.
{"formula": "Ti2Te2S", "space_group": "P2_1/m", "property": "relaxed structure and formation energy", "method": {"name": "r²SCAN", "program": "dft", "known_error": "On compounds other than oxides and halides in our tests, it missed measured formation enthalpies by 0.06 eV per atom and volumes by 1.6% on average. Its competing phases and elements may have used any of our builds. Put on one zero, their energies agreed within 0.13 meV per atom in nine of ten, but about one magnetic run in fifty ended in another state."}, "notes": ["A learned potential took the relaxation's first steps, and DFT finished it. No distortion of lower symmetry was looked for, except any that an order of spins or orbitals brings, so the crystal may be unstable against one.", "The values with spin–orbit coupling rest on a further run, with no atom moved and the spins started along c. All the others leave it out.", "The hull is built from a list of measured and predicted phases of these elements, in the same method. Most of those were relaxed by a learned potential and then loosely by DFT, which in a few left the potential's cell as it was.", "In our tests the cohesive energies of 22 transition metals missed by 0.4 eV per atom on average, and a compound carries its elements' errors in proportion.", "The states at the Fermi level are averaged over about 0.1 eV.", "A label such as Ti1 counts that element's sites, in the structure's order.", "Our list of phases has no other structure of this formula, so none was compared.", "Without a U, r²SCAN can turn an insulating sulfide or selenide with moments into a metal, as r²SCAN did GaV₄S₈ in our tests, though most such metals had no gap in HSE06 either.", "r²SCAN can give a metal moments that are too large, or that the real one lacks, and can choose the wrong order."], "caution": "Some of these results are doubtful; see the notes after them.", "structure": {"cell": {"a": 6.743, "b": 3.758, "c": 9.799, "beta": 109.01}, "sites": [["Ti", "2e", 0.1403, 0.25, 0.1674], ["Ti", "2e", 0.3177, 0.25, 0.5079], ["Te", "2e", 0.7314, 0.25, 0.9875], ["Te", "2e", 0.9892, 0.25, 0.6588], ["S", "2e", 0.5055, 0.25, 0.3391]], "relaxed_in": "r²SCAN", "before_relaxation": {"source": "a calculated one from the Open Quantum Materials Database", "space_group": "P2_1/m", "cell": {"a": 6.766, "b": 3.701, "c": 9.671, "beta": 108.74}, "sites": [["Ti", "2e", 0.1448, 0.25, 0.1715], ["Ti", "2e", 0.3203, 0.25, 0.5084], ["Te", "2e", 0.734, 0.25, 0.9936], ["Te", "2e", 0.9923, 0.25, 0.6566], ["S", "2e", 0.5065, 0.25, 0.334]]}}, "values": {"formation_energy_eV_per_atom": -1.109, "energy_above_hull_meV_per_atom": 47, "cohesive_energy_eV_per_atom": 4.48, "band_gap_eV": 0.0, "states_at_fermi_level_per_eV_per_atom": 0.44, "unenhanced_sommerfeld_coefficient_mJ_per_K2_per_mol_of_atoms": 1.03, "density_g_per_cm3": 5.42, "volume_Å3_per_atom": 23.48, "magnetic_order": "ferrimagnetic", "kind_of_order_is_decided_in_this_method": false, "net_moment_μB_per_formula_unit": 0.23, "formation_energy_with_spin_orbit_eV_per_atom": -1.104, "band_gap_with_spin_orbit_eV": 0.0, "states_at_fermi_level_with_spin_orbit_per_eV_per_atom": 0.42, "dimensions_of_bonding": 3, "is_polar": false, "nearest_neighbours_Å": {"Ti–S": 2.39, "Ti–Te": 2.73}, "neighbours": {"Ti1": "1 S at 2.49 Å, 5 Te (2 at 2.73, 1 at 2.75 and 2 at 2.86 Å) and 1 Ti at 3.16 Å [TiSTe₅ octahedron, angles 82 to 95°]", "Ti2": "3 S (1 at 2.39 and 2 at 2.46 Å), 3 Te (2 at 2.88 and 1 at 3.04 Å) and 3 Ti (2 at 3.14 and 1 at 3.16 Å) [TiS₃Te₃ octahedron, angles 77 to 100°]", "Te1": "3 Ti (2 at 2.73 and 1 at 2.75 Å)", "Te2": "5 Ti (2 at 2.86, 2 at 2.88 and 1 at 3.04 Å)", "S": "4 Ti (1 at 2.39, 2 at 2.46 and 1 at 2.49 Å)"}, "lowest_mixture_of_other_formulas": [{"formula": "TiTe2", "space_group": "P-3m1", "share_of_atoms": 0.6, "formation_energy_eV_per_atom": -0.826, "structure_is_from": "the Materials Project"}, {"formula": "TiS", "space_group": "P-6m2", "share_of_atoms": 0.4, "formation_energy_eV_per_atom": -1.651, "structure_is_from": "the Materials Project"}], "energy_above_that_mixture_meV_per_atom": 47}, "notes_on_the_results": {"notes": ["Through its 5 Te and 1 S, Ti1 shares a face with 1 Ti, edges with 4 Ti, and corners with 6 Ti (Ti–S/Te–Ti 118 to 135°). Through its 3 Te and 3 S, Ti2 shares a face with 1 Ti, edges with 6 Ti, and corners with 6 Ti (Ti–S/Te–Ti 118 to 135°).", "The formation energy is relative to ω-Ti (lower in r²SCAN than its usual form), trigonal Te and orthorhombic S₈.", "The magnetic order is undecided, since the lowest states are too close to rank with confidence.", "Against the structure on which the magnetic orders were first compared, the lowest one's relaxation strains the crystal by up to 1.8% and shifts atoms by up to 0.09 Å."]}, "run_times": {"relaxation_and_ground_state": ["The learned potential PET-MAD, first guess at the structure, which DFT may not use (10 atoms): 13 s on 4 vCPUs (AMD EPYC).", "r²SCAN single point, 2 runs (10 atoms): 12 s (144 k-points, light settings) and 16 s (36 k-points, spin-polarised) on 4 vCPUs (AMD EPYC).", "r²SCAN single point, 35 runs: from 10 s (10 atoms, 144 k-points, spin-polarised, light settings) to 39 s (20 atoms, 200 k-points, spin-polarised) on 16 vCPUs, summing to 11 min.", "r²SCAN relaxation (10 atoms, 168 k-points, spin-polarised, 9 steps): 4.3 min on 16 vCPUs (AMD EPYC).", "r²SCAN relaxation, 8 runs: from 17 s (10 atoms, 168 k-points, 7 steps) to 89 s (20 atoms, 84 k-points, spin-polarised, 10 steps) on 16 vCPUs (AMD EPYC), summing to 5.6 min.", "r²SCAN single point (10 atoms, 144 k-points, spin-polarised, light settings): 3.2 min on 16 vCPUs (AMD EPYC).", "r²SCAN single point with band energies (10 atoms, 400 k-points, bands at 270 k-points, spin-polarised): 40 s on 16 vCPUs (AMD EPYC).", "r²SCAN single point with density of states (10 atoms, 96 k-points, 768-point k-mesh for the density of states, spin-polarised): 22 s on 16 vCPUs (AMD EPYC).", "r²SCAN+SOC single point with density of states (10 atoms, 96 k-points, 768-point k-mesh for the density of states): 2.2 min on 16 vCPUs (AMD EPYC).", "Together these used 7.3 vCPU-hours."]}}